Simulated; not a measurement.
{"step": "Ti(CH3CH(CH3)O)* → Ti(CH3C(CH3)O)* + H*", "face": "Al₃Ti(110)", "about": "Part of a network of reactions for the thermal atomic layer deposition of Al3Ti on itself. The slab was cut from the crystal at rev-vdW-DF2's lattice (a = 3.833, c = 8.610 Å), and is 8.1 Å thick, with its lowest 57% of atoms held and Al outermost. In rev-vdW-DF2 it had the lowest surface energy of 23 endings of 9 low-index faces that aren't polar, each in its smallest cell, at chemical potentials midway between those of the film's equilibria with its two neighbouring solids. In rev-vdW-DF2's tests of this slab with Cl, CO and an adatom, a finer k-mesh than the energies' moved an energy of adsorption by up to 0.03 eV (1.9%), a wider cell (where the site was the same) by 0.007 eV (0.5%), and more held layers by 0.07 eV (4.5%), where the percentages are of those energies' mean size.", "method": "Plane-wave PAW DFT in our DFT code. rev-vdW-DF2 made the structures and vibrations, from starts that learned potentials proposed, and r²SCAN+rVV10, optB88-vdW and RPBE are single points on those structures. optB88-vdW is close kin to rev-vdW-DF2, so their agreement shows little, and RPBE has no dispersion, so it binds large fragments too weakly. A star marks what is adsorbed. Each fragment is alone in its cell on a clean face, where a film that grows is crowded and rough. Energies are electronic, with no zero-point energy unless they say so. The slab is Al66Ti18, with its lowest 48 atoms held, in a cell of 1.40 nm² by 27.5 Å, with a dipole correction. Its k-mesh is 2×2 shifted for structures and 3×3 shifted for energies, which are extrapolated from a Gaussian smearing of 0.2 eV. Each energy had a search for lower electronic states. rev-vdW-DF2's also tested for a magnet, and the other methods have spin only where it found one. Wavenumbers are with the slab held still, so by the reduced mass the stretch of a bond to one of its atoms is too low, by up to about half where that atom is much the lighter. Reactants and products are each at their lowest found, and apart, from runs that aren't among those timed here. Atoms count as bonded within 1.22 times the sum of their covalent radii plus 0.1 Å, and hollows of different stacking aren't told apart.", "search": "The learned potential PET-MAD began 18 scans and 40 guesses with the bonds half made, and refined the lowest, which it also tried at 24 other places. Another learned potential climbed from 32 copies of the lowest tops. DFT tried 2 of the lowest paths, and a lower one may exist. Moves between sites and conformers are taken to be faster than the step. One calculator jumped between all these structures, which is the likely cause of any warning on its trajectory's energy.", "known_errors": ["Against 15 barriers of small molecules on Ru, Rh, Ir and NiAl, derived from measurements (three are those of functionals that match molecular beams, one of them RPBE), the mean absolute error was 0.41 eV (46% of the mean size) in rev-vdW-DF2, 0.50 (55%) in r²SCAN+rVV10, 0.35 (39%) in optB88-vdW and 0.16 (18%) in RPBE. On average rev-vdW-DF2 put the 7 from the gas 0.56 eV (77%) too low, the 5 splittings on the surface 0.29 eV (31%) too low and the 3 recombinations 0.28 eV (22%) too high. In rev-vdW-DF2, 29 differences between them of over 0.2 eV (0.87 on average) were 58% off, and 86% had the right sign. So rev-vdW-DF2 missed our pass mark (0.2 eV and 25%, with differences under 50% off and 85% right in sign). RPBE met it. Trends between faces are barely tested. No measured case had a halogen, a precursor or a large ligand, or was on Mo or a silicide.", "In all 26 whole reactions that were checked against tabulated enthalpies (of metal halides, carbonyls and RuO₄), all four methods put the way from the gaseous precursor to the film too far uphill, by a mean 1.6 to 1.9 eV a molecule (47% to 57% of the mean size). Their spread doesn't show this error, and how it's shared among the steps is unknown.", "A random 162 steps were searched again on PET-MAD alone, about three times as hard and from another seed. In rev-vdW-DF2 its top was over 0.1 eV lower (about 14% of a typical barrier) in 24, and that much higher in 11. Only 10 of the lower ones were converged saddles that lead to the products, and those were at most 0.5 eV lower.", "As a test of the program alone, VASP made r²SCAN+rVV10 single points on the same structures for 1099 steps of smaller fragments without spin. Its barriers differed from our DFT code's by a mean 0.004 eV (0.6% of their mean size), and by at most 0.03."], "outcome": "The top is a saddle that was converged on DFT's forces, with a negative curvature along its mode. DFT relaxations from its two sides gave the structures before and after it. Those could stop at 0.05 eV/Å, so either may be a shelf and no true minimum.", "top_above_the_reactants_eV": {"rev-vdW-DF2": 0.82, "r²SCAN+rVV10": 1.04, "optB88-vdW": 0.87, "RPBE": 1.24, "range": "0.42 eV, 42% of their mean size (0.22 eV without RPBE)"}, "reaction_energy_eV": {"rev-vdW-DF2": 0.52, "r²SCAN+rVV10": 0.6, "optB88-vdW": 0.55, "RPBE": 1.16, "range": "0.64 eV, 90% of their mean size (0.08 eV without RPBE)", "signs": "agree"}, "rates": {"about": "By transition-state theory, at kT/h over the highest in free energy of the top and the two sides, with no tunnelling, diffusion or count of equivalent paths. Where two fragments meet, a constant is per site, and is to be multiplied by both coverages. The adsorbate's atoms vibrate harmonically on a rigid slab, with imaginary modes and those under 50 cm⁻¹ raised to that, which understates the entropy of what is loosely bound.", "°C": [200, 300, 400], "forward": {"rev-vdW-DF2_zero_point_change_to_the_top_eV": -0.18, "rev-vdW-DF2_prefactor_over_the_top_at_300_°C_per_s": "5.3e+11", "log10_rate_constant_per_s": {"rev-vdW-DF2": [4.8, 6.1, 7.0], "r²SCAN+rVV10": [2.5, 4.2, 5.3], "optB88-vdW": [4.3, 5.6, 6.6], "RPBE": [0.4, 2.4, 3.9], "range": [4.4, 3.7, 3.1], "range_without_RPBE": [2.3, 1.9, 1.7]}}, "backward": {"rev-vdW-DF2_zero_point_change_to_the_top_eV": 0.0, "rev-vdW-DF2_prefactor_over_the_top_at_300_°C_per_s": "1.8e+13", "log10_rate_constant_per_s": {"rev-vdW-DF2": [10.0, 10.6, 11.0], "r²SCAN+rVV10": [8.6, 9.5, 10.1], "optB88-vdW": [9.8, 10.4, 10.9], "RPBE": [12.4, 12.6, 12.7], "range": [3.8, 3.1, 2.6], "range_without_RPBE": [1.4, 1.1, 0.9]}}}, "in_rev-vdW-DF2": {"apart": {"Ti(CH3CH(CH3)O)*": "Ti to 5 Al", "Ti(CH3C(CH3)O)*": "Ti to 4 Al and 1 Ti; C to 1 Al; O to 1 Al", "H*": "H to 2 Al and 1 Ti"}, "along_the_path": {"before": {"eV_against_the_top_on_the_structures_mesh": -0.7, "parting_C6–H7_Å": 1.11, "bonded": "Ti to 4 Al and 1 Ti; O to 1 Al"}, "top": {"eV_against_the_top_on_the_structures_mesh": 0.0, "parting_C6–H7_Å": 1.57, "bonded": "Ti to 4 Al and 1 Ti; H to 1 Al; O to 1 Al"}, "after": {"eV_against_the_top_on_the_structures_mesh": -0.33, "parting_C6–H7_Å": 2.43, "bonded": "Ti to 4 Al and 1 Ti; H to 1 Al; O to 1 Al"}}, "at_the_top": {"bonds_to_the_slab_Å": {"Ti1–Ti(s)": [2.57], "Ti1–Al(s)": [2.64, 2.75, 2.88, 3.01], "H7–Al(s)": [2.01], "O12–Al(s)": [1.93]}, "own_bonds_Å": {"Ti1–C6": 2.17, "C2–C6": 1.51, "Ti1–H7": 1.81, "C6–C8": 1.51, "Ti1–O12": 2.04, "C6–O12": 1.41}, "bader_charge_e": -0.34, "bader_charges_e": {"Ti1": 0.93, "C2": 0.04, "C6": 0.34, "C8": -0.01, "O12": -1.27}, "work_function_eV": {"clean": 4.3, "with_it": 3.66}, "d_band_centre_of_the_bonded_atoms_when_clean_eV": 1.23, "largest_move_of_a_slab_atom_Å": 0.14, "wavenumbers_cm-1": "835i 74 87 109 139 159 182 233 238 258 325 359 428 490 518 763 904 926 961 966 1062 1174 1210 1357 1369 1385 1425 1430 1454 1585 2759 2919 2923 2983 3012 3020", "structure_Å": "Ti1 0.00 0.00 1.16; C2 0.30 -2.64 3.46; H3 -0.60 -2.68 4.09; H4 0.21 -3.41 2.68; H5 1.17 -2.89 4.09; C6 0.47 -1.27 2.86; H7 -0.76 -1.47 1.90; C8 0.54 -0.11 3.81; H9 -0.32 -0.10 4.50; H10 0.56 0.88 3.28; H11 1.47 -0.12 4.40; O12 1.49 -1.19 1.89; Ti(s) 0.22 0.16 -1.39; Al(s) 1.55 2.32 0.03; Al(s) -1.23 -2.05 0.04; Al(s) -1.17 2.40 0.07; Al(s) 1.60 -1.99 0.14"}}, "doubts": ["Some of these results are doubtful; see the notes after them."], "notes_on_the_results": {"doubts": ["Ti(CH3C(CH3)O)* has a moment in r²SCAN+rVV10 that differs from rev-vdW-DF2's by over 2 μB, so that energy may include the slab's own magnetism."]}, "run_times": ["a search for a fragment's poses with the learned potential PET-MAD (96 atoms): 767 s on 16 vCPUs (AMD EPYC).", "a search for a step's saddles with the learned potential PET-MAD (96 atoms): 2,547 s on 16 vCPUs (Intel Xeon).", "rev-vdW-DF2 search for a saddle and its ends in our DFT code, with the learned potential PET-MAD choosing the steps (96 atoms): 772 s on 16 vCPUs (AMD EPYC).", "rev-vdW-DF2 relaxation of a slab in our DFT code (84 atoms): 22 s on 16 vCPUs (AMD EPYC).", "rev-vdW-DF2 single point on a slab in our DFT code, with a search for lower electronic states, 3 runs (84 to 96 atoms): 15 to 538 s each on 16 vCPUs (AMD EPYC, Intel Xeon).", "r²SCAN+rVV10 single point on a slab in our DFT code, with a search for lower electronic states, 2 runs (84 to 96 atoms): 85 to 115 s each on 16 vCPUs (AMD EPYC).", "optB88-vdW single point on a slab in our DFT code, with a search for lower electronic states, 2 runs (84 to 96 atoms): 29 to 40 s each on 16 vCPUs (AMD EPYC).", "RPBE single point on a slab in our DFT code, with a search for lower electronic states, 2 runs (84 to 96 atoms): 21 to 51 s each on 16 vCPUs (AMD EPYC).", "searches for saddles and their ends with a learned potential, and not DFT (96 atoms): 31 s on one shared H100.", "rev-vdW-DF2 force constants of an adsorbate by finite differences in our DFT code, 2 runs (96 atoms): 698 to 1,315 s each on 16 vCPUs (Intel Xeon)."]}